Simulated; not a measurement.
{"formula": "SrMoSbO6", "space_group": "P-31c", "property": "lattice thermal conductivity", "of": {"temperature_K": 600}, "method": {"name": "the phonons' Boltzmann equation with three-phonon, four-phonon and isotope scattering but none by spins, and wave-like tunnelling between branches, on forces from r²SCAN+U", "program": "The DFT code, phono3py 4.13 and FourPhonon 1.3, with our own scripts for the force constants", "known_error": "In our test of r²SCAN near 300 K on 7 crystals with such strongly damped phonons, it was typically a factor of 1.4 from the measured value, and mostly too low. None of those was a metal or a magnet, or held hydrogen."}, "notes": ["The crystal is taken as perfectly ordered, and any mixing of its elements on one kind of site, as in a solid solution, would usually lower the conductivity, and greatly if their masses differ widely.", "The conductivity is a mean over directions, for the perfect lattice as it is at 0 K, whether or not that survives to this temperature.", "The force constants were fitted to the forces in 40 randomly displaced supercells, with Born charges found by perturbation theory with PBEsol+U, on the crystal as relaxed in that, with a U of 4.38 eV on Mo.", "The strongest bonds set the cubic forces' share, which says little of a loosely held atom.", "The carriers' medians are weighted by the heat that each mode carries, and that of the free path needn't be the product of the other two. These medians follow whichever modes still carry the heat, so more scattering can raise them.", "Branches are counted from the lowest at each wavevector.", "The phonons' mesh has 405 wavevectors, and a listed mode's share of the heat is that of all its equivalent wavevectors together. The modes nearest Γ also stand for the longer waves that the mesh misses, so their shares, and those of the lowest frequencies, depend on the mesh.", "Tunnelling between branches is in the conductivity, and is left out of the shares of the heat and of the medians.", "The heat capacity and the diffusivity too are the vibrations' alone.", "Wavevectors q are in the reciprocal axes of the conventional cell.", "The values leave out spin–orbit coupling.", "The remaining notes are on the crystal's structure and ground state.", "The gap in r²SCAN+U may be too narrow, but a U on Mo or W can also open a gap in a crystal that is really a metal.", "r²SCAN+U can choose the wrong magnetic order, or give one to a crystal that really has none.", "A U can give moments to a compound with one d electron that really has none, as it does the metal SrVO₃, and VO₂, whose ions really pair."], "caution": "Some of these results are doubtful; see the notes after them.", "values": {"conductivity_W_per_m_K": 1.8, "conductivity_by_axis_W_per_m_K": {"a": 2.1, "b": 2.1, "c": 1.2}, "isotopically_pure_conductivity_W_per_m_K": 1.8, "conductivity_in_100_nm_grains_W_per_m_K": 1.6, "conductivity_by_axis_within_one_100_nm_grain_W_per_m_K": {"a": 1.9, "b": 1.9, "c": 1.1}, "frequency_below_which_heat_is_carried_in_100_nm_grains_cm-1": {"50%": 61, "90%": 253}, "percent_of_heat_by_the_lowest_three_branches_in_100_nm_grains": 47, "lattice_thermal_diffusivity_mm2_per_s": 0.68, "isochoric_heat_capacity_MJ_per_m3_K": 2.65, "heat_carriers": {"median_free_path_nm": 7.4, "median_speed_km_per_s": 2.8, "median_lifetime_ps": 2.7, "percent_of_heat_capacity_that_carries_half_the_heat": 0.94}, "frequency_below_which_heat_is_carried_cm-1": {"50%": 57, "90%": 218}, "percent_of_heat_by_frequency_cm-1": {"0 to 50": 27, "50 to 100": 51, "100 to 150": 8, "150 to 200": 4, "200 to 250": 1, "250 to 300": 2, "300 to 350": 2, "350 to 400": 0, "over 400": 5}, "percent_of_heat_by_branch": {"1": 16, "2": 18, "3": 17, "4": 12, "5": 11, "6": 5, "7 to 54": 21}, "modes_that_carry_the_most_heat": [{"branch": 3, "at": "q = (1/9, 0, 0)", "equivalent_wavevectors": 6, "frequency_cm-1": 52, "speed_km_per_s": 6.4, "lifetime_ps": 6.3, "percent_of_heat": 9.1}, {"branch": 4, "at": "q = (1/9, 0, 1/5)", "equivalent_wavevectors": 12, "frequency_cm-1": 57, "speed_km_per_s": 5.9, "lifetime_ps": 3.6, "percent_of_heat": 7.2}, {"branch": 1, "at": "q = (1/9, 0, 1/5)", "equivalent_wavevectors": 12, "frequency_cm-1": 27, "speed_km_per_s": 2.9, "lifetime_ps": 7.8, "percent_of_heat": 3.9}, {"branch": 3, "at": "q = (0, 0, 1/5)", "equivalent_wavevectors": 2, "frequency_cm-1": 27, "speed_km_per_s": 4.1, "lifetime_ps": 20, "percent_of_heat": 3.3}, {"branch": 2, "at": "q = (1/9, 0, 1/5)", "equivalent_wavevectors": 12, "frequency_cm-1": 29, "speed_km_per_s": 3.2, "lifetime_ps": 5.5, "percent_of_heat": 3.2}, {"branch": 5, "at": "q = (1/9, 0, 2/5)", "equivalent_wavevectors": 12, "frequency_cm-1": 68, "speed_km_per_s": 4.6, "lifetime_ps": 2.6, "percent_of_heat": 2.5}, {"branch": 5, "at": "q = (1/9, 1/9, 0)", "equivalent_wavevectors": 6, "frequency_cm-1": 88, "speed_km_per_s": 5.7, "lifetime_ps": 3.1, "percent_of_heat": 2.5}, {"branch": 2, "at": "q = (1/9, 0, 2/5)", "equivalent_wavevectors": 12, "frequency_cm-1": 44, "speed_km_per_s": 2.8, "lifetime_ps": 6.3, "percent_of_heat": 2.2}], "heat_capacity_weighted_anharmonic_linewidth_percent_of_frequency": 7.7, "cubic_forces_at_classical_thermal_displacements_percent_of_harmonic": 21, "four_phonon_percent_of_heat_carrying_phonons_scattering": 9, "tunnelling_percent_of_conductivity": 29}, "structure": {"cell": {"a": 5.324, "c": 10.585}, "sites": [["Sr", "2b", 0, 0, 0], ["Mo", "2c", "1/3", "2/3", 0.25], ["Sb", "2d", "2/3", "1/3", 0.25], ["O", "12i", 0.0013, 0.3878, 0.1464]], "relaxed_in": "r²SCAN+U (U = 2.7 eV on Mo)", "starting_structure": "a calculated one from the Alexandria database"}, "ground_state": {"method": "r²SCAN+U", "program": "dft", "energy_above_hull_meV_per_atom": 89, "magnetic_order": "antiferromagnetic"}, "notes_on_the_results": {"notes": ["The forces are those of the antiferromagnetic state that was calculated, at 0 K. Its spins or orbitals then have less symmetry than the crystal, so the fit averages the force constants over their domains, and misses the harmonic forces by 1.7%. Heat that the spins carry is left out, and so is their scattering of phonons. That scattering would lower the lattice's part, above all where the spins are disordered. In our test at 300 K, MnF₂, MnO and MnTe, and NiO and Fe₂O₃ with a U, came out at 0.7 to 1.4 times their measured conductivities, but Cr₂O₃ at 3.4 times.", "The conductivity would be 7% higher without four-phonon scattering, and unchanged in the relaxation-time approximation.", "Our own correction for the longest sound waves, which phono3py's mesh samples poorly, gives 10% of the conductivity.", "The grains' walls are taken to scatter every phonon. The conductivity in grains includes 0.52 W/(m K) of tunnelling, which was calculated again with the walls' scattering added to the modes' widths. The values by axis within one grain include tunnelling.", "Tunnelling isn't calculated again for the mean values without four-phonon scattering and with one isotope of each element, but is held at 0.52 W/(m K).", "By the fitted force constants, the lowest optical mode at Γ is 61 cm⁻¹, moving the atoms mostly perpendicular to c, with 40% of its kinetic energy on Sb, 30% on Mo and 30% on O; and the lowest mode of the waves that double the cell, at A, is 41 cm⁻¹, moving the atoms mostly perpendicular to c, with 33% of its kinetic energy on Sb, 25% on Mo, 25% on O and 17% on Sr. A mode can be low because its atoms are heavy, so these shares needn't show which atom is held most loosely.", "At 600 K its phonons are strongly damped. Heat then also shifts their frequencies, which is left out, and can change the value by a third or more.", "A separate calculation of its harmonic spectrum, by frozen waves, found no imaginary mode at its own wavevectors."]}, "run_times": {"this_property": ["Drawing of randomly displaced supercells: 2 s on 4 vCPUs (Intel Xeon).", "r²SCAN+U single point, 44 runs (spin-polarised): from 77 s (108 atoms, 2×2×2 k-mesh) to 6.0 min (180 atoms, 9 k-points) on 16 vCPUs, summing to 1.7 h.", "PBEsol+U single point, 3 runs (36 atoms, spin-polarised): from 11 s (24 k-points) to 22 s (72 k-points) on 16 vCPUs, summing to 53 s.", "PBEsol+U search for the lowest filling of the orbitals (36 atoms, 4 k-points, spin-polarised, light settings): 2.0 min on 4 vCPUs (AMD EPYC).", "PBEsol+U relaxation (36 atoms, 24 k-points, spin-polarised, 7 steps): 24 s on 16 vCPUs (AMD EPYC).", "PBEsol+U single point with band energies, 3 runs (36 atoms, 72 k-points, spin-polarised): from 21 s (bands at 10 k-points) to 39 s (bands at 55 k-points) on 16 vCPUs (AMD EPYC), summing to 94 s.", "PBEsol+U DFPT permittivity and Born charges with their ground state (36 atoms, 36 k-points, further k-points of its own for the field's response, spin-polarised): 1.8 min on 16 vCPUs (AMD EPYC).", "phono3py and FourPhonon, phonon Boltzmann transport with three-phonon scattering and randomly sampled four-phonon processes, after a fit of force constants to given forces (18 atoms, 405 three-phonon q-points): 3.6 min on 16 vCPUs (AMD EPYC).", "Together these used 30 vCPU-hours."]}}